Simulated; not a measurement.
{"formula": "AcMg2VN4", "space_group": "Pmn2_1", "property": "orbital make-up of the electronic states", "method": {"name": "r²SCAN, with Löwdin's projections of the states", "program": "our DFT code", "known_error": "In our tests on 61 crystals, our DFT code and VASP agreed within 0.05 eV on a centre and 1 point on a share nine times in ten, but another choice of orbitals often changes a share by 10 to 60% of itself, and typically moves a centre by 0.1 eV, or by 0.3 for an early metal's d and 0.7 for a metal's p."}, "notes": ["Our DFT code projects the states on free atoms' orbitals, made orthogonal by Löwdin's method, and our own script averages over energy, so counts and shares are approximate.", "A shell's centre is the mean energy of the middle 80% of its filled states, over all its element's atoms, and its marks are the means around their 10% and 90% points. Its count includes its share of the bonds, so a formally empty shell has one too.", "What a shell has below the lowest energy that is counted, as in the 2s bands of N, O and F, is left out, so its count can be short.", "Energies are from the valence-band top, and states are counted down to −12 eV. A shell may have gaps between its marks, so its centre is a mean and needn't be a level. Weight in a distant band can pull a mark far out, and the centre too.", "The shares of the highest filled and the lowest empty state are means over any states that are degenerate with them. Those within 0.3 eV can differ, since a flatter band nearby can outweigh that state.", "The rest of the states lies in shells that aren't named, such as most elements' outer s, or in no orbital, as between the atoms. Most metals' empty p shells aren't projected on, so their neighbours' counts and shares take in part of that weight.", "The d shell of Ac is wide enough to take in part of the neighbours' states, so its weight in the filled states can be too high.", "The f shell of Ac is empty in the free atom, so its count is mixed in from other states, and its weight in the filled states depends much on the projection.", "The values leave out spin–orbit coupling.", "The remaining notes are on the crystal's structure and ground state.", "The gap in r²SCAN is typically 20 to 30% too narrow, by our tests."], "structure": {"cell": {"a": 7.256, "b": 5.765, "c": 5.523}, "sites": [["Mg", "4b", 0.2443, 0.1587, 0], ["Ac", "2a", 0, 0.3457, 0.4886], ["V", "2a", 0, 0.7002, 0.0052], ["N", "2a", 0, 0.3795, 0.9738], ["N", "2a", 0, 0.7519, 0.3292], ["N", "4b", 0.2005, 0.8279, 0.8682]], "relaxed_in": "r²SCAN", "starting_structure": "a calculated one from the Alexandria database"}, "values": {"filled_shells": {"Ac 6d": {"electrons_per_atom": 1.6, "centre_eV": -2.55, "lower_mark_eV": -6.5, "upper_mark_eV": -0.7}, "Ac 5f": {"electrons_per_atom": 0.5, "centre_eV": -2.11, "lower_mark_eV": -5.6, "upper_mark_eV": -0.5}, "V 3d": {"electrons_per_atom": 3.2, "centre_eV": -2.74, "lower_mark_eV": -4.5, "upper_mark_eV": -1.7}, "N 2p": {"electrons_per_atom": 4.3, "centre_eV": -1.99, "lower_mark_eV": -3.6, "upper_mark_eV": -0.5}}, "shares_within_0.3_eV_of_the_valence_band_top_percent": {"N 2p": 87, "Ac 6d": 4, "Ac 5f": 2, "V 3d": 2, "the rest": 5}, "shares_within_0.3_eV_of_the_conduction_band_bottom_percent": {"V 3d": 59, "N 2p": 13, "Ac 6d": 12, "Ac 5f": 2, "the rest": 13}, "shares_of_the_highest_filled_state_percent": {"N 2p": 86, "Ac 6d": 5, "V 3d": 2, "Ac 5f": 1, "the rest": 7}, "shares_of_the_lowest_empty_state_percent": {"V 3d": 65, "Ac 6d": 11, "N 2p": 10, "Ac 5f": 2, "the rest": 12}}, "ground_state": {"method": "r²SCAN", "program": "our DFT code", "energy_above_hull_meV_per_atom": 0, "magnetic_order": "none"}, "run_times": {"this_property": ["Our DFT code, r²SCAN single point with density of states (16 atoms, 100 k-points, 800-point k-mesh for the density of states): 39 s on 16 vCPUs (AMD EPYC)."]}}